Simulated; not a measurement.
{"property": "how strain changes a hop's barrier", "host": "hcp Ru", "formula": "Ru", "defect": "Ti on a site of Ru paired with a vacancy of Ru", "symbol": "Ti_Ru–v_Ru", "method": "Plane-wave PAW DFT, in a supercell of 96 sites with 4×4×4 k-points, Methfessel–Paxton smearing of 0.2 eV and the defect's own symmetry, at 0 K and without vibrations, dispersion or spin–orbit coupling. The starts are the lowest form and the highest saddle of the lowest path for long-range travel that a search with elastic bands had found in r²SCAN, without strain and with an older build. That path keeps the vacancy within 3.8 Å of the guest. PBEsol relaxed the atoms to 0.005 eV/Å without strain, and to 0.01 at each strain of the series. The saddle, to twice those forces, came from a minimum-mode search on 2×2×2 k-points that tested its curvature and order once but not its ends, and was mostly followed by relaxations across that mode and our own Newton steps along it. r²SCAN and RPBE each moved the atoms again, without strain. Each method has its own lattice and elastic constants, and its cutoff's middle is 390 eV in PBEsol, 450 eV in r²SCAN and 390 eV in RPBE. Each relaxed cell was searched for lower electronic states of that symmetry. A strained one starts from the unstrained structure and magnetic order, so another form may come lower under strain. Dipoles come from the stress less the perfect supercell's, averaged over the defect's own symmetry.", "known_error": "This kind missed its check against measurements. The main methods missed five measured migration volumes, all small and four of them in metals, by 93% of their mean size on average, and one in its sign. PBEsol came within 15% on average of ten activation volumes of diffusion in Cu, Ag, Au and Al, but those are mostly the vacancy's formation. Five interstitials' anisotropies at rest in bcc metals came within 4% on average, though four were measured only as one range. No compound or saddle's anisotropy was checked. The k-mesh suits the barrier and the migration volume, in which its error mostly cancels, but is coarse for each state's own relaxation volume and dipole. ", "definitions": "Strain and stress are positive in tension. The conventional cell's a lies along x and its b in the plane of x and y, and tensors are listed as xx, yy, zz, yz, xz and xy. The elastic dipole is minus the formation energy's slope in the strain, with the atoms' chemical potentials fixed. The relaxation volume is that energy's slope in the pressure, where 1 Å³ is 6.24 meV/GPa. It's the crystal's change of volume at a fixed number of sites. An atom's listed neighbours are only its nearest, and may leave out bonds that are over about a tenth longer. So these volumes and the series leave out the new site that a vacancy's atom may take elsewhere, which its formation volume and enthalpy would include. The barrier is the saddle's energy over the lowest form's, which needn't lie beside it, and leaves out the defect's formation. The migration dipole is the saddle's less the mean over the lowest form's orientations, and a positive migration volume means that pressure raises the barrier. Under biaxial strain the crystal is a film on the named plane with a free face, and under uniaxial stress a bar along the named direction with free sides, both by linear elasticity. Slopes are for the printed orientation under each equivalent plane or direction. The series takes at each sign the one that lowers the energy most, as if the defect could turn, and does so for the form and the saddle separately, so it gives the easiest copy of this hop, which needn't be enough for long-range travel. The barrier's slopes hold only while a strain splits the lowest form's orientations by less than kT.", "notes": ["In this host the slopes under biaxial strain or uniaxial stress may depend on the k-mesh. In three of eight repeats on a finer k-mesh in non-cubic metals, a single defect's slope under biaxial strain or uniaxial stress moved by 12 to 17%, while its volume held.", "Another form lay within 0.15 eV of the lowest, and could fall below it under strain."], "host_crystal": {"space_group": "P6_3/mmc", "a_b_c_Å": {"PBEsol": [2.691, 2.691, 4.247], "r²SCAN": [2.704, 2.704, 4.262], "RPBE": [2.734, 2.734, 4.312]}, "volume_per_atom_Å3": {"PBEsol": 13.32, "r²SCAN": 13.49, "RPBE": 13.96}, "bulk_modulus_GPa": {"PBEsol": 347, "r²SCAN": 338, "RPBE": 296}, "elastic_constants_in_PBEsol_GPa": {"C11": 630, "C12": 203, "C13": 189, "C33": 711, "C44": 209, "C66": 214}}, "lowest_form": {"structure_in_PBEsol": {"point_group_within_0.04_Å": "m", "in_words": "One Ti has 11 Ru at 2.60 to 2.77 Å, and lies on a site of Ru, which in the perfect crystal has 12 neighbours at a mean 2.66 Å. A site of Ru, which in the perfect crystal has 12 neighbours at a mean 2.66 Å, is empty, with 1 Ti at 2.50 Å and 11 Ru at 2.60 to 2.71 Å from its middle.", "nearest_atoms_Å": ["Ti -0.64 0.37 -1.01", "Ru -0.71 1.98 1.04", "Ru 0.64 -1.89 3.12", "Ru 1.95 0.39 3.12", "Ru -2.07 -0.37 1.04", "Ru -0.69 0.40 3.13", "Ru 0.66 -1.92 -1.12", "Ru 1.99 0.39 -1.12", "Ru 1.98 -2.69 1.01", "Ru 3.32 -0.37 1.01", "Ru 1.98 1.95 1.00", "Ru -0.70 -2.69 1.00", "Ru 0.65 -0.37 -3.27", "Ru 0.66 2.75 -1.11", "Ru -2.05 -1.94 -1.11", "Ru -0.70 1.95 -3.24", "Ru -2.04 -0.37 -3.24", "Ru -2.06 2.75 -1.12", "Ru -3.41 0.41 -1.12"]}, "Bader_charges_and_volumes_in_PBEsol": "Ti +1.31 e and 9.6 Å³", "elastic_dipole_eV": {"PBEsol": [-5.7, -5.8, -3.4, 0.8, -1.4, -0.1], "r²SCAN": [-5.1, -5.2, -3.0, 0.8, -1.4, -0.1], "RPBE": [-4.2, -4.4, -2.1, 0.8, -1.4, -0.1]}, "relaxation_volume_Å3": {"PBEsol": -2.3, "r²SCAN": -2.1, "RPBE": -2.0}}, "saddle": {"structure_in_PBEsol": {"point_group_within_0.04_Å": "1", "in_words": "One Ti has 1 Ru at 2.37 Å and 8 Ru at 2.56 to 2.68 Å, and lies on a site of Ru, which in the perfect crystal has 12 neighbours at a mean 2.66 Å. One Ru lies between the sites, with 1 Ti at 2.37 Å and 3 Ru at 2.43 to 2.48 Å. A site of Ru, which in the perfect crystal has 12 neighbours at a mean 2.66 Å, is empty, with 10 Ru at 2.59 to 2.79 Å and 1 Ti at 2.74 Å from its middle. A site of Ru, which in the perfect crystal has 12 neighbours at a mean 2.66 Å, is empty, with 10 Ru at 2.60 to 2.82 Å and 1 Ti at 2.81 Å from its middle.", "nearest_atoms_Å": ["Ti -1.04 1.23 -0.84", "Ru 0.32 -0.36 0.27", "Ru 1.79 1.21 -0.85", "Ru -1.05 -2.06 1.42", "Ru 1.74 -2.05 1.40", "Ru -0.98 2.71 -2.93", "Ru 0.35 -1.19 3.44", "Ru 0.38 0.32 -2.88", "Ru 1.68 1.10 3.46", "Ru -2.33 0.33 -2.92", "Ru -0.96 -1.96 -2.89", "Ru -0.96 1.10 3.46", "Ru 1.68 -1.97 -2.89", "Ru -0.98 2.67 1.35", "Ru -2.37 3.51 -0.78", "Ru 3.02 0.33 1.34", "Ru 3.01 -1.20 -0.77", "Ru -3.69 1.13 -0.78", "Ru -2.29 0.32 1.35", "Ru -2.30 -1.22 -0.76"]}, "Bader_charges_and_volumes_in_PBEsol": "Ti +1.25 e and 8.9 Å³; Ru -0.11 e and 16.9 Å³", "elastic_dipole_eV": {"PBEsol": [-5.7, 3.3, -1.4, -5.1, -1.4, 0.9], "r²SCAN": [-4.8, 3.8, -0.6, -4.7, -1.3, 0.8], "RPBE": [-4.1, 4.0, 0.2, -4.6, -1.2, 0.7]}, "relaxation_volume_Å3": {"PBEsol": -0.6, "r²SCAN": -0.3, "RPBE": 0.0}}, "hop": {"largest_moves_between_its_ends": "Ru by (0.0, 1.5, 2.2) Å", "barrier_eV": {"PBEsol": 2.33, "r²SCAN": 2.27, "RPBE": 2.12}, "migration_dipole_eV": {"PBEsol": [0.1, 9.1, 2.0, -5.1, -1.4, 0.9], "r²SCAN": [0.4, 9.0, 2.4, -4.7, -1.3, 0.8], "RPBE": [0.2, 8.3, 2.4, -4.6, -1.2, 0.7]}, "migration_volume_Å3": {"PBEsol": 1.8, "r²SCAN": 1.9, "RPBE": 2.0}, "slopes_of_the_barrier": {"meV_per_%_of_biaxial_strain": {"(0 0 1)": {"PBEsol": -81, "r²SCAN": -81, "RPBE": -74}}, "meV_per_%_of_strain_under_uniaxial_stress": {"[1 0 0]": {"PBEsol": 27, "r²SCAN": 24, "RPBE": 23}, "[1 1 0]": {"PBEsol": -68, "r²SCAN": -65, "RPBE": -60}, "[0 1 0]": {"PBEsol": -49, "r²SCAN": -48, "RPBE": -46}}}, "classical_rates_with_an_assumed_prefactor_of_1e13_per_s": {"at_400_°C": {"log10_of_hops_per_s": {"PBEsol": -4.5, "r²SCAN": -4.0, "RPBE": -2.8}, "factor_at_1_GPa_of_pressure": {"PBEsol": 0.83, "r²SCAN": 0.82, "RPBE": 0.81}, "range_of_the_methods_in_decades": 1.6}}}, "agreement_of_the_methods": "Each of the defect's volumes and slopes has 3 methods. Of the 6 that aren't close to zero, they agree on every sign, and their range is a median 12% of the largest size.", "series_in_PBEsol": {"hydrostatic_pressure": {"volume_change_%": [-1.5, 0.0, 1.5], "pressure_GPa": [5.41, 0.0, -5.01], "lowest_form": {"mean_distance_from_Ti_to_its_11_nearest_Ru_Å": [2.675, 2.691, 2.707], "mean_distance_from_an_empty_site_of_Ru_to_its_neighbours_Å": [2.624, 2.642, 2.661]}, "saddle": {"mean_distance_from_Ti_to_its_6_nearest_Ru_Å": [2.558, 2.574, 2.59], "mean_distance_from_an_empty_site_of_Ru_to_its_neighbours_less_any_that_has_left_its_site_Å": [2.671, 2.688, 2.705]}, "barrier_eV": [2.389, 2.331, 2.274]}, "biaxial_strain_on_(0 0 1)": {"strain_%": [-2.0, -1.0, 0.0, 1.0, 2.0], "stress_GPa": [-16.55, -7.79, 0.0, 6.87, 12.88], "volume_change_per_unit_strain": 1.47, "lowest_form": {"mean_distance_from_Ti_to_its_11_nearest_Ru_Å": [2.658, 2.674, 2.691, 2.708, 2.725], "mean_distance_from_an_empty_site_of_Ru_to_its_neighbours_Å": [2.611, 2.626, 2.642, 2.658, 2.674]}, "saddle": {"mean_distance_from_Ti_to_its_6_nearest_Ru_Å": [2.559, 2.566, 2.574, 2.583, 2.592], "mean_distance_from_an_empty_site_of_Ru_to_its_neighbours_less_any_that_has_left_its_site_Å": [2.656, 2.671, 2.688, 2.704, 2.721]}, "barrier_eV": [2.456, 2.405, 2.331, 2.246, 2.154]}, "uniaxial_stress_along_[1 0 0]_unless_another_is_named": {"strain_%": [-1.0, 0.0, 1.0], "stress_GPa": [-5.65, 0.0, 5.15], "volume_change_per_unit_strain": 0.54, "lowest_form": {"direction": ["[1 1 0]", null, "[1 0 0]"], "mean_distance_from_Ti_to_its_11_nearest_Ru_Å": [2.686, 2.691, 2.698], "mean_distance_from_an_empty_site_of_Ru_to_its_neighbours_Å": [2.636, 2.642, 2.648]}, "saddle": {"direction": ["[1 0 0]", null, "[1 1 0]"], "mean_distance_from_Ti_to_its_6_nearest_Ru_Å": [2.575, 2.574, 2.573], "mean_distance_from_an_empty_site_of_Ru_to_its_neighbours_less_any_that_has_left_its_site_Å": [2.681, 2.688, 2.694]}, "barrier_eV": [2.302, 2.331, 2.262]}}, "run_times": ["PBEsol relaxation and search for lower states of the perfect supercell, in the DFT code (96 atoms): 56 s on 32 vCPUs (AMD EPYC).", "PBEsol relaxation and search for lower states, in the DFT code (95 atoms): 345 s on 32 vCPUs (AMD EPYC).", "PBEsol relaxations and searches for lower states under strain of the perfect supercell, in the DFT code, 4 runs (96 atoms): 111 to 215 s each on 32 vCPUs (AMD EPYC).", "PBEsol relaxations and searches for lower states under strain, in the DFT code, 3 runs (95 atoms): 1,034 to 1,943 s each on 32 vCPUs (AMD EPYC).", "PBEsol saddle search, in the DFT code (95 atoms): 273 s on 32 vCPUs (AMD EPYC).", "PBEsol saddle search and search for lower states, in the DFT code (95 atoms): 474 s on 32 vCPUs (AMD EPYC).", "PBEsol saddle searches and searches for lower states under strain, in the DFT code, 3 runs (95 atoms): 969 to 2,107 s each on 32 vCPUs (AMD EPYC).", "r²SCAN relaxation and search for lower states of the perfect supercell, in the DFT code (96 atoms): 87 s on 32 vCPUs (AMD EPYC).", "r²SCAN relaxation and search for lower states, in the DFT code (95 atoms): 769 s on 32 vCPUs (AMD EPYC).", "r²SCAN saddle search and search for lower states, in the DFT code (95 atoms): 1,106 s on 32 vCPUs (AMD EPYC).", "RPBE relaxation and search for lower states of the perfect supercell, in the DFT code (96 atoms): 60 s on 32 vCPUs (AMD EPYC).", "RPBE relaxation and search for lower states, in the DFT code (95 atoms): 573 s on 32 vCPUs (AMD EPYC).", "RPBE saddle search and search for lower states, in the DFT code (95 atoms): 579 s on 32 vCPUs (Intel Xeon)."]}